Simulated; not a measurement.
{"formula": "Li2Mn2Cl7", "space_group": "C2/m", "property": "band gap", "method": {"name": "HSE06, without phonons or spin–orbit coupling", "program": "dft", "known_error": "We have no test on such magnets, and in our tests on 44 magnetic insulators of 3d metals HSE06 missed the measured gap by 0.7 eV on average."}, "notes": ["Whether the gap is direct is judged in the zone of the magnetic cell, which is 4 times as large as the crystal's primitive cell and folds its bands.", "The remaining notes are on the crystal's structure and ground state.", "r²SCAN+U+rVV10 can choose the wrong magnetic order, or give one to a crystal that really has none."], "values": {"band_gap_eV": 0.99, "gap_type": "direct", "least_direct_gap_eV": 0.99, "sizes_of_the_largest_moments_within_atomic_spheres_μB": {"Mn": 4.09}}, "structure": {"cell": {"a": 7.473, "b": 11.383, "c": 6.312, "beta": 92.88}, "sites": [["Li", "4g", 0, 0.2791, 0], ["Mn", "4i", 0.2873, 0, 0.3692], ["Cl", "2c", 0, 0, 0.5], ["Cl", "4i", 0.4081, 0, 0.7397], ["Cl", "8j", 0.2443, 0.1876, 0.2281]], "relaxed_in": "r²SCAN+U+rVV10 (U = 1.7 eV on Mn)", "starting_structure": "a calculated one from the Alexandria database"}, "ground_state": {"method": "r²SCAN+U+rVV10", "program": "dft", "energy_above_hull_meV_per_atom": 90, "band_gap_eV": 0.61, "magnetic_order": "antiferromagnetic"}, "run_times": {"this_property": ["HSE06 single point with band energies (44 atoms, 9 k-points, bands at 5 k-points, spin-polarised): 59 s on 32 vCPUs (Intel Xeon).", "PBEsol+U single point (44 atoms, 3 k-points, spin-polarised): 14 s on 4 vCPUs (Intel Xeon).", "HSE06 single point (44 atoms, 9 k-points, spin-polarised): 47 s on 32 vCPUs (AMD EPYC).", "Together these used 57 vCPU-minutes."]}}